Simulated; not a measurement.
{"formula": "ZrS2", "space_group": "P-3m1", "property": "permittivity and refractive index", "units": {}, "notes": ["The starting structure is a calculated one from the Materials Project, with 3 atoms in the primitive cell.", "A method without structure_from relaxed the crystal itself. Its time sums all of its runs on this crystal, with any search of magnetic orders. A method with structure_from starts from that ground state, whose runs its time leaves out, and so does one with relaxed_again_from, which then relaxes the crystal by its own method. Runs on elements and free atoms, which many crystals share, are mostly left out too. Machines differ, so like runs' times can differ severalfold. K-points are counted before symmetry."], "caution": "Some of these results are doubtful; see the notes after them.", "calculated": {"the local density approximation": [{"method": "LDA", "program": "our DFT code", "structure_from": "LDA", "calculation": "the dielectric response", "qualified_as": {"refractive index": "of the electrons alone, at long wavelengths", "birefringence": "of the electrons alone, at long wavelengths; in size"}, "caution": "Some of these results are doubtful; see the notes after them.", "values": {"static permittivity": 36.9, "electronic permittivity": 11.3, "refractive index": 3.36, "birefringence": 0.894}, "details": {"static permittivity": "a mean over directions, with 51.2 along a and 8.47 along c of the calculated P-3m1 cell", "electronic permittivity": "a mean over directions, with 13.2 along a and 7.5 along c of the calculated P-3m1 cell", "refractive index": "a mean over directions, with 3.63 along a and 2.74 along c of the calculated P-3m1 cell"}, "vCPU_hours": 0.093, "longest_run": "Our DFT code, LDA DFPT Γ-point phonons, permittivity and Born charges with their ground state (3 atoms, 450 k-points, 2,112-point k-mesh for the field's response in a reduced basis): 84 s on 4 vCPUs (AMD EPYC)", "notes_on_the_results": {"notes": ["In LDA, whose gaps are usually too narrow, the least direct gap is only 1.30 eV, so the index and the figures that follow from it may be too large."]}}], "GGAs": [{"method": "BLYP", "program": "our DFT code", "structure_from": "BLYP", "calculation": "the dielectric response", "qualified_as": {"refractive index": "of the electrons alone, at long wavelengths", "birefringence": "of the electrons alone, at long wavelengths; in size"}, "caution": "Some of these results are doubtful; see the notes after them.", "values": {"static permittivity": 24.8, "electronic permittivity": 4.62, "refractive index": 2.15, "birefringence": 1.14}, "details": {"static permittivity": "a mean over directions, with 36.3 along a and 1.8 along c of the calculated P-3m1 cell", "electronic permittivity": "a mean over directions, with 6.06 along a and 1.75 along c of the calculated P-3m1 cell", "refractive index": "a mean over directions, with 2.46 along a and 1.32 along c of the calculated P-3m1 cell"}, "vCPU_hours": 0.058, "longest_run": "Our DFT code, BLYP DFPT Γ-point phonons, permittivity and Born charges with their ground state (3 atoms, 144 k-points, 1,600-point k-mesh for the field's response in a reduced basis): 52 s on 4 vCPUs (AMD EPYC)"}, {"method": "PBE", "program": "our DFT code", "structure_from": "PBE", "calculation": "the dielectric response", "qualified_as": {"refractive index": "of the electrons alone, at long wavelengths", "birefringence": "of the electrons alone, at long wavelengths; in size"}, "caution": "Some of these results are doubtful; see the notes after them.", "values": {"static permittivity": 33.0, "electronic permittivity": 7.55, "refractive index": 2.75, "birefringence": 1.25}, "details": {"static permittivity": "a mean over directions, with 47.7 along a and 3.71 along c of the calculated P-3m1 cell", "electronic permittivity": "a mean over directions, with 9.62 along a and 3.42 along c of the calculated P-3m1 cell", "refractive index": "a mean over directions, with 3.1 along a and 1.85 along c of the calculated P-3m1 cell"}, "vCPU_hours": 0.052, "longest_run": "Our DFT code, PBE DFPT Γ-point phonons, permittivity and Born charges with their ground state (3 atoms, 243 k-points, 864-point k-mesh for the field's response in a reduced basis, 2,592-point k-mesh for the sum of the electric susceptibility): 47 s on 4 vCPUs (Intel Xeon)"}, {"method": "PBEsol", "program": "our DFT code", "structure_from": "PBEsol", "calculation": "the dielectric response", "qualified_as": {"refractive index": "of the electrons alone, at long wavelengths", "birefringence": "of the electrons alone, at long wavelengths; in size"}, "values": {"static permittivity": 35.4, "electronic permittivity": 9.95, "refractive index": 3.15, "birefringence": 1.03}, "details": {"static permittivity": "a mean over directions, with 49.8 along a and 6.63 along c of the calculated P-3m1 cell", "electronic permittivity": "a mean over directions, with 12 along a and 5.93 along c of the calculated P-3m1 cell", "refractive index": "a mean over directions, with 3.46 along a and 2.43 along c of the calculated P-3m1 cell"}, "vCPU_hours": 0.064, "longest_run": "Our DFT code, PBEsol DFPT Γ-point phonons, permittivity and Born charges with their ground state (3 atoms, 288 k-points, 1,120-point non-uniform k-mesh for the field's response in a reduced basis): 58 s on 4 vCPUs (Intel Xeon)"}, {"method": "PBEsol", "program": "our DFT code", "structure_from": "r²SCAN+rVV10", "calculation": "the electrons' response", "qualified_as": {"electronic permittivity": "on the structure from r²SCAN+rVV10", "refractive index": "on the structure from r²SCAN+rVV10, of the electrons alone, at long wavelengths", "birefringence": "on the structure from r²SCAN+rVV10, of the electrons alone, at long wavelengths; in size"}, "values": {"electronic permittivity": 9.65, "refractive index": 3.11, "birefringence": 1.01}, "details": {"electronic permittivity": "a mean over directions, with 11.6 along a and 5.74 along c of the calculated P-3m1 cell", "refractive index": "a mean over directions, with 3.41 along a and 2.4 along c of the calculated P-3m1 cell"}, "vCPU_hours": 0.056, "longest_run": "Our DFT code, PBEsol DFPT permittivity and Born charges with their ground state (3 atoms, 288 k-points, 1,120-point non-uniform k-mesh for the field's response in a reduced basis): 49 s on 4 vCPUs (Intel Xeon)"}, {"method": "revPBE", "program": "our DFT code", "structure_from": "revPBE", "calculation": "the dielectric response", "qualified_as": {"refractive index": "of the electrons alone, at long wavelengths", "birefringence": "of the electrons alone, at long wavelengths; in size"}, "caution": "Some of these results are doubtful; see the notes after them.", "values": {"static permittivity": 28.0, "electronic permittivity": 5.84, "refractive index": 2.42, "birefringence": 1.27}, "details": {"static permittivity": "a mean over directions, with 40.8 along a and 2.35 along c of the calculated P-3m1 cell", "electronic permittivity": "a mean over directions, with 7.64 along a and 2.24 along c of the calculated P-3m1 cell", "refractive index": "a mean over directions, with 2.76 along a and 1.5 along c of the calculated P-3m1 cell"}, "vCPU_hours": 0.064, "longest_run": "Our DFT code, revPBE DFPT Γ-point phonons, permittivity and Born charges with their ground state (3 atoms, 243 k-points, 1,176-point k-mesh for the field's response in a reduced basis, 1,536-point k-mesh for the sum of the electric susceptibility): 58 s on 4 vCPUs (Intel Xeon)"}, {"method": "RPBE", "program": "our DFT code", "structure_from": "RPBE", "calculation": "the dielectric response", "qualified_as": {"refractive index": "of the electrons alone, at long wavelengths", "birefringence": "of the electrons alone, at long wavelengths; in size"}, "caution": "Some of these results are doubtful; see the notes after them.", "values": {"static permittivity": 32.8, "electronic permittivity": 6.35, "refractive index": 2.52, "birefringence": 1.26}, "details": {"static permittivity": "a mean over directions, with 47.8 along a and 2.75 along c of the calculated P-3m1 cell", "electronic permittivity": "a mean over directions, with 8.23 along a and 2.58 along c of the calculated P-3m1 cell", "refractive index": "a mean over directions, with 2.87 along a and 1.61 along c of the calculated P-3m1 cell"}, "vCPU_hours": 0.044, "longest_run": "Our DFT code, RPBE DFPT Γ-point phonons, permittivity and Born charges with their ground state (3 atoms, 196 k-points, 864-point k-mesh for the field's response in a reduced basis, 1,176-point k-mesh for the sum of the electric susceptibility): 40 s on 4 vCPUs (AMD EPYC)"}], "GGAs with dispersion forces": [{"method": "PBE+D3", "program": "our DFT code", "structure_from": "PBE+D3", "calculation": "the dielectric response", "qualified_as": {"refractive index": "of the electrons alone, at long wavelengths", "birefringence": "of the electrons alone, at long wavelengths; in size"}, "caution": "Some of these results are doubtful; see the notes after them.", "values": {"static permittivity": 36.5, "electronic permittivity": 10.1, "refractive index": 3.18, "birefringence": 0.895}, "details": {"static permittivity": "a mean over directions, with 51 along a and 7.36 along c of the calculated P-3m1 cell", "electronic permittivity": "a mean over directions, with 11.9 along a and 6.52 along c of the calculated P-3m1 cell", "refractive index": "a mean over directions, with 3.45 along a and 2.55 along c of the calculated P-3m1 cell"}, "vCPU_hours": 0.048, "longest_run": "Our DFT code, PBE+D3 DFPT Γ-point phonons, permittivity and Born charges with their ground state (3 atoms, 450 k-points, 2,112-point k-mesh for the field's response in a reduced basis): 43 s on 4 vCPUs (AMD EPYC)", "notes_on_the_results": {"notes": ["In PBE+D3, whose gaps are usually too narrow, the least direct gap is only 1.41 eV, so the index and the figures that follow from it may be too large."]}}, {"method": "revPBE+D3", "program": "our DFT code", "structure_from": "revPBE+D3", "calculation": "the dielectric response", "qualified_as": {"refractive index": "of the electrons alone, at long wavelengths", "birefringence": "of the electrons alone, at long wavelengths; in size"}, "caution": "Some of these results are doubtful; see the notes after them.", "values": {"static permittivity": 36.0, "electronic permittivity": 10.7, "refractive index": 3.27, "birefringence": 0.781}, "details": {"static permittivity": "a mean over directions, with 49.7 along a and 8.43 along c of the calculated P-3m1 cell", "electronic permittivity": "a mean over directions, with 12.3 along a and 7.44 along c of the calculated P-3m1 cell", "refractive index": "a mean over directions, with 3.51 along a and 2.73 along c of the calculated P-3m1 cell"}, "vCPU_hours": 0.05, "longest_run": "Our DFT code, revPBE+D3 DFPT Γ-point phonons, permittivity and Born charges with their ground state (3 atoms, 450 k-points, 2,112-point k-mesh for the field's response in a reduced basis): 45 s on 4 vCPUs (AMD EPYC)", "notes_on_the_results": {"notes": ["In revPBE+D3, whose gaps are usually too narrow, the least direct gap is only 1.30 eV, so the index and the figures that follow from it may be too large."]}}], "meta-GGAs": [{"method": "r²SCAN", "program": "our DFT code", "structure_from": "r²SCAN+rVV10", "calculation": "the dielectric response", "qualified_as": {"refractive index": "of the electrons alone, at long wavelengths", "birefringence": "of the electrons alone, at long wavelengths; in size"}, "values": {"electronic permittivity": 8.09, "refractive index": 2.84, "birefringence": 0.84}, "details": {"electronic permittivity": "a mean over directions, with 9.59 along a and 5.09 along c of the calculated P-3m1 cell", "refractive index": "a mean over directions, with 3.1 along a and 2.26 along c of the calculated P-3m1 cell"}, "vCPU_hours": 0.12, "longest_run": "Our DFT code, r²SCAN DFPT permittivity and Born charges with their ground state (3 atoms, 288 k-points, 288-point k-mesh for the field's response in a reduced basis): 66 s on 4 vCPUs (AMD EPYC)", "time_is_shared_with": ["r²SCAN+rVV10"]}, {"method": "r²SCAN", "program": "our DFT code", "structure_from": "r²SCAN", "calculation": "the dielectric response", "qualified_as": {"refractive index": "of the electrons alone, at long wavelengths", "birefringence": "of the electrons alone, at long wavelengths; in size"}, "values": {"static permittivity": 29.9, "electronic permittivity": 7.53, "refractive index": 2.74, "birefringence": 0.927}, "details": {"static permittivity": "a mean over directions, with 42.3 along a and 4.91 along c of the calculated P-3m1 cell", "electronic permittivity": "a mean over directions, with 9.11 along a and 4.37 along c of the calculated P-3m1 cell", "refractive index": "a mean over directions, with 3.02 along a and 2.09 along c of the calculated P-3m1 cell"}, "vCPU_hours": 0.038, "longest_run": "Our DFT code, r²SCAN DFPT Γ-point phonons, permittivity and Born charges with their ground state (3 atoms, 243 k-points, 1,125-point k-mesh for the density and further k-points of its own for the field's response): 34 s on 4 vCPUs (AMD EPYC)"}, {"method": "r²SCAN", "program": "our DFT code", "structure_from": "r²SCAN+D4", "calculation": "the dielectric response", "qualified_as": {"refractive index": "of the electrons alone, at long wavelengths", "birefringence": "of the electrons alone, at long wavelengths; in size"}, "values": {"electronic permittivity": 7.89, "refractive index": 2.81, "birefringence": 0.871}, "details": {"electronic permittivity": "a mean over directions, with 9.42 along a and 4.83 along c of the calculated P-3m1 cell", "refractive index": "a mean over directions, with 3.07 along a and 2.2 along c of the calculated P-3m1 cell"}, "vCPU_hours": 0.05, "longest_run": "Our DFT code, r²SCAN DFPT permittivity and Born charges with their ground state (3 atoms, 243 k-points, 400-point k-mesh for the field's response in a reduced basis, 1,568-point k-mesh for the sum of the electric susceptibility): 30 s on 4 vCPUs (AMD EPYC)", "time_is_shared_with": ["r²SCAN+D4"]}, {"method": "r²SCAN+D3", "program": "our DFT code", "structure_from": "r²SCAN+D3", "calculation": "the dielectric response", "qualified_as": {"refractive index": "of the electrons alone, at long wavelengths", "birefringence": "of the electrons alone, at long wavelengths; in size"}, "caution": "Some of these results are doubtful; see the notes after them.", "values": {"static permittivity": 30.0, "electronic permittivity": 8.13, "refractive index": 2.85, "birefringence": 0.836}, "details": {"static permittivity": "a mean over directions, with 42.1 along a and 5.84 along c of the calculated P-3m1 cell", "electronic permittivity": "a mean over directions, with 9.63 along a and 5.14 along c of the calculated P-3m1 cell", "refractive index": "a mean over directions, with 3.1 along a and 2.27 along c of the calculated P-3m1 cell"}, "vCPU_hours": 0.05, "longest_run": "Our DFT code, r²SCAN+D3 DFPT Γ-point phonons, permittivity and Born charges with their ground state (3 atoms, 288 k-points, 288-point k-mesh for the field's response in a reduced basis, 2,592-point k-mesh for the sum of the electric susceptibility): 45 s on 4 vCPUs (AMD EPYC)"}, {"method": "r²SCAN+D4", "program": "our DFT code", "structure_from": "r²SCAN+D4", "calculation": "the dielectric response", "values": {"static permittivity": 30.0}, "details": {"static permittivity": "a mean over directions, with 42.3 along a and 5.47 along c of the calculated P-3m1 cell"}, "vCPU_hours": 0.05, "longest_run": "Our DFT code, r²SCAN DFPT permittivity and Born charges with their ground state (3 atoms, 243 k-points, 400-point k-mesh for the field's response in a reduced basis, 1,568-point k-mesh for the sum of the electric susceptibility): 30 s on 4 vCPUs (AMD EPYC)", "time_is_shared_with": ["r²SCAN"]}, {"method": "r²SCAN+rVV10", "program": "our DFT code", "structure_from": "r²SCAN+rVV10", "calculation": "the dielectric response", "values": {"static permittivity": 30.0}, "details": {"static permittivity": "a mean over directions, with 42.1 along a and 5.79 along c of the calculated P-3m1 cell"}, "vCPU_hours": 0.12, "longest_run": "Our DFT code, r²SCAN DFPT permittivity and Born charges with their ground state (3 atoms, 288 k-points, 288-point k-mesh for the field's response in a reduced basis): 66 s on 4 vCPUs (AMD EPYC)", "time_is_shared_with": ["r²SCAN"]}, {"method": "r²SCAN+rVV10", "program": "VASP 6.6.1", "structure_from": "r²SCAN+rVV10", "calculation": "the dielectric response", "qualified_as": {"refractive index": "of the electrons alone, at long wavelengths", "birefringence": "of the electrons alone, at long wavelengths; in size"}, "notes": ["VASP calculated the response to a field from finite fields, and the vibrations at Γ from displacements in r²SCAN+rVV10, for the crystal as our DFT code relaxed it."], "values": {"static permittivity": 29.8, "electronic permittivity": 8.06, "refractive index": 2.84, "birefringence": 0.822}, "details": {"static permittivity": "a mean over directions, with 41.8 along a and 5.82 along c of the calculated P-3m1 cell", "electronic permittivity": "a mean over directions, with 9.53 along a and 5.13 along c of the calculated P-3m1 cell", "refractive index": "a mean over directions, with 3.09 along a and 2.27 along c of the calculated P-3m1 cell"}}, {"method": "r²SCAN+rVV10 with independent particles and r²SCAN+rVV10's gap", "program": "our DFT code", "structure_from": "r²SCAN+rVV10", "calculation": "an absorption spectrum", "qualified_as": {"electronic permittivity": "a mean over directions", "refractive index": "at long wavelengths; a mean over directions", "birefringence": "at long wavelengths; in size"}, "values": {"electronic permittivity": 9.11, "refractive index": 3.02, "birefringence": 0.442}, "vCPU_hours": 0.034, "longest_run": "Our DFT code, r²SCAN+rVV10 single point with independent-particle optics (3 atoms, 288 k-points, 19 empty bands): 22 s on 4 vCPUs (Intel Xeon)"}], "hybrid functionals": [{"method": "B3LYP", "program": "our DFT code", "structure_from": "B3LYP", "calculation": "the dielectric response", "qualified_as": {"refractive index": "of the electrons alone, at long wavelengths", "birefringence": "of the electrons alone, at long wavelengths; in size"}, "caution": "Some of these results are doubtful; see the notes after them.", "values": {"static permittivity": 22.7, "electronic permittivity": 4.53, "refractive index": 2.13, "birefringence": 0.974}, "details": {"static permittivity": "a mean over directions, with 32.9 along a and 2.14 along c of the calculated P-3m1 cell", "electronic permittivity": "a mean over directions, with 5.77 along a and 2.04 along c of the calculated P-3m1 cell", "refractive index": "a mean over directions, with 2.4 along a and 1.43 along c of the calculated P-3m1 cell"}, "vCPU_hours": 2.2, "longest_run": "Our DFT code, r²SCAN DFPT permittivity and Born charges with their ground state (3 atoms, 144 k-points, 896-point k-mesh for the field's response in a reduced basis, 1,600-point k-mesh for the sum of the electric susceptibility): 4.4 min on 4 vCPUs (Intel Xeon)"}, {"method": "HSE06", "program": "our DFT code", "structure_from": "HSE06", "calculation": "the dielectric response", "qualified_as": {"refractive index": "of the electrons alone, at long wavelengths", "birefringence": "of the electrons alone, at long wavelengths; in size"}, "values": {"static permittivity": 25.6, "electronic permittivity": 6.23, "refractive index": 2.5, "birefringence": 0.931}, "details": {"static permittivity": "a mean over directions, with 36.6 along a and 3.7 along c of the calculated P-3m1 cell", "electronic permittivity": "a mean over directions, with 7.66 along a and 3.37 along c of the calculated P-3m1 cell", "refractive index": "a mean over directions, with 2.77 along a and 1.84 along c of the calculated P-3m1 cell"}, "vCPU_hours": 0.87, "longest_run": "Our DFT code, HSE06 DFPT permittivity and Born charges with their ground state (3 atoms, 75 k-points, 864-point k-mesh for the field's response in a reduced basis, 1,568-point k-mesh for the sum of the electric susceptibility, 32-point k-mesh for the exact exchange in that response): 1.8 min on 16 vCPUs (AMD EPYC)"}, {"method": "HSE06", "program": "our DFT code", "structure_from": "r²SCAN+rVV10", "calculation": "the electrons' response", "qualified_as": {"electronic permittivity": "on the structure from r²SCAN+rVV10", "refractive index": "on the structure from r²SCAN+rVV10, of the electrons alone, at long wavelengths", "birefringence": "on the structure from r²SCAN+rVV10, of the electrons alone, at long wavelengths; in size"}, "values": {"electronic permittivity": 7.35, "refractive index": 2.71, "birefringence": 0.751}, "details": {"electronic permittivity": "a mean over directions, with 8.63 along a and 4.78 along c of the calculated P-3m1 cell", "refractive index": "a mean over directions, with 2.94 along a and 2.19 along c of the calculated P-3m1 cell"}, "vCPU_hours": 1.0, "longest_run": "Our DFT code, HSE06 DFPT permittivity and Born charges with their ground state (3 atoms, 75 k-points, 600-point k-mesh for the field's response in a reduced basis, 1,152-point k-mesh for the sum of the electric susceptibility, 32-point k-mesh for the exact exchange in that response): 3.7 min on 16 vCPUs (AMD EPYC)"}, {"method": "HSE06+D3", "program": "our DFT code", "structure_from": "HSE06+D3", "calculation": "the dielectric response", "qualified_as": {"refractive index": "of the electrons alone, at long wavelengths", "birefringence": "of the electrons alone, at long wavelengths; in size"}, "values": {"static permittivity": 27.9, "electronic permittivity": 8.02, "refractive index": 2.83, "birefringence": 0.666}, "details": {"static permittivity": "a mean over directions, with 38.6 along a and 6.44 along c of the calculated P-3m1 cell", "electronic permittivity": "a mean over directions, with 9.22 along a and 5.62 along c of the calculated P-3m1 cell", "refractive index": "a mean over directions, with 3.04 along a and 2.37 along c of the calculated P-3m1 cell"}, "vCPU_hours": 0.85, "longest_run": "Our DFT code, HSE06 DFPT permittivity and Born charges with their ground state (3 atoms, 100 k-points, 600-point k-mesh for the field's response in a reduced basis, 1,152-point k-mesh for the sum of the electric susceptibility, 48-point k-mesh for the exact exchange in that response): 1.9 min on 16 vCPUs (AMD EPYC)"}, {"method": "HSEsol", "program": "our DFT code", "structure_from": "HSEsol", "calculation": "the dielectric response", "qualified_as": {"refractive index": "of the electrons alone, at long wavelengths", "birefringence": "of the electrons alone, at long wavelengths; in size"}, "values": {"static permittivity": 27.5, "electronic permittivity": 7.33, "refractive index": 2.71, "birefringence": 0.822}, "details": {"static permittivity": "a mean over directions, with 38.6 along a and 5.11 along c of the calculated P-3m1 cell", "electronic permittivity": "a mean over directions, with 8.72 along a and 4.54 along c of the calculated P-3m1 cell", "refractive index": "a mean over directions, with 2.95 along a and 2.13 along c of the calculated P-3m1 cell"}, "vCPU_hours": 1.0, "longest_run": "Our DFT code, HSEsol DFPT permittivity and Born charges with their ground state (3 atoms, 75 k-points, 600-point k-mesh for the field's response in a reduced basis, 1,568-point k-mesh for the sum of the electric susceptibility, 32-point k-mesh for the exact exchange in that response): 2.2 min on 16 vCPUs (Intel Xeon)"}, {"method": "PBE0", "program": "our DFT code", "structure_from": "PBE0", "calculation": "the dielectric response", "qualified_as": {"refractive index": "of the electrons alone, at long wavelengths", "birefringence": "of the electrons alone, at long wavelengths; in size"}, "values": {"static permittivity": 25.6, "electronic permittivity": 6.06, "refractive index": 2.46, "birefringence": 0.903}, "details": {"static permittivity": "a mean over directions, with 36.6 along a and 3.65 along c of the calculated P-3m1 cell", "electronic permittivity": "a mean over directions, with 7.43 along a and 3.32 along c of the calculated P-3m1 cell", "refractive index": "a mean over directions, with 2.73 along a and 1.82 along c of the calculated P-3m1 cell"}, "vCPU_hours": 0.93, "longest_run": "Our DFT code, PBE0 DFPT permittivity and Born charges with their ground state (3 atoms, 243 k-points): 88 s on 16 vCPUs (AMD EPYC)"}, {"method": "r²SCAN+rVV10 with independent particles and HSE06's gap", "program": "our DFT code", "structure_from": "r²SCAN+rVV10", "calculation": "an absorption spectrum", "qualified_as": {"electronic permittivity": "a mean over directions"}, "values": {"electronic permittivity": 8.09}, "vCPU_hours": 0.21, "longest_run": "Our DFT code, HSE06 single point with band energies (3 atoms, 288 k-points, bands at 3 k-points): 39 s on 16 vCPUs (AMD EPYC)", "time_is_shared_with": ["r²SCAN+rVV10 with independent particles and HSE06's gap, at 589 nm", "r²SCAN+rVV10 with independent particles and HSE06's gap, at long wavelengths"]}, {"method": "r²SCAN+rVV10 with independent particles and HSE06's gap, at 589 nm", "program": "our DFT code", "structure_from": "r²SCAN+rVV10", "calculation": "an absorption spectrum", "qualified_as": {"refractive index": "a mean over directions", "birefringence": "in size"}, "values": {"refractive index": 3.3, "birefringence": 0.537}, "vCPU_hours": 0.21, "longest_run": "Our DFT code, HSE06 single point with band energies (3 atoms, 288 k-points, bands at 3 k-points): 39 s on 16 vCPUs (AMD EPYC)", "time_is_shared_with": ["r²SCAN+rVV10 with independent particles and HSE06's gap", "r²SCAN+rVV10 with independent particles and HSE06's gap, at long wavelengths"]}, {"method": "r²SCAN+rVV10 with independent particles and HSE06's gap, at long wavelengths", "program": "our DFT code", "structure_from": "r²SCAN+rVV10", "calculation": "an absorption spectrum", "qualified_as": {"refractive index": "a mean over directions", "birefringence": "in size"}, "values": {"refractive index": 2.84, "birefringence": 0.388}, "vCPU_hours": 0.21, "longest_run": "Our DFT code, HSE06 single point with band energies (3 atoms, 288 k-points, bands at 3 k-points): 39 s on 16 vCPUs (AMD EPYC)", "time_is_shared_with": ["r²SCAN+rVV10 with independent particles and HSE06's gap", "r²SCAN+rVV10 with independent particles and HSE06's gap, at 589 nm"]}, {"method": "r²SCAN0", "program": "our DFT code", "structure_from": "r²SCAN0", "calculation": "the dielectric response", "qualified_as": {"refractive index": "of the electrons alone, at long wavelengths", "birefringence": "of the electrons alone, at long wavelengths; in size"}, "values": {"static permittivity": 25.1, "electronic permittivity": 6.29, "refractive index": 2.51, "birefringence": 0.738}, "details": {"static permittivity": "a mean over directions, with 35.4 along a and 4.49 along c of the calculated P-3m1 cell", "electronic permittivity": "a mean over directions, with 7.45 along a and 3.97 along c of the calculated P-3m1 cell", "refractive index": "a mean over directions, with 2.73 along a and 1.99 along c of the calculated P-3m1 cell"}, "vCPU_hours": 1.1, "longest_run": "Our DFT code, r²SCAN0 DFPT permittivity and Born charges with their ground state (3 atoms, 288 k-points): 1.7 min on 16 vCPUs (AMD EPYC)"}, {"method": "r²SCANh", "program": "our DFT code", "structure_from": "r²SCANh", "calculation": "the dielectric response", "qualified_as": {"refractive index": "of the electrons alone, at long wavelengths", "birefringence": "of the electrons alone, at long wavelengths; in size"}, "values": {"static permittivity": 27.8, "electronic permittivity": 6.89, "refractive index": 2.62, "birefringence": 0.829}, "details": {"static permittivity": "a mean over directions, with 39.4 along a and 4.7 along c of the calculated P-3m1 cell", "electronic permittivity": "a mean over directions, with 8.25 along a and 4.17 along c of the calculated P-3m1 cell", "refractive index": "a mean over directions, with 2.87 along a and 2.04 along c of the calculated P-3m1 cell"}, "vCPU_hours": 1.2, "longest_run": "Our DFT code, r²SCANh DFPT Γ-point phonons with their ground state (3 atoms, 243 k-points): 2.4 min on 16 vCPUs (Intel Xeon)"}], "GW and the Bethe–Salpeter equation": [{"method": "r²SCAN+rVV10 with independent particles and G₀W₀'s gap", "program": "our DFT code", "structure_from": "r²SCAN+rVV10", "calculation": "an absorption spectrum", "qualified_as": {"electronic permittivity": "a mean over directions"}, "values": {"electronic permittivity": 7.78}, "vCPU_hours": 0.74, "longest_run": "Our DFT code, G₀W₀@r²SCAN quasiparticle energies with their ground state (3 atoms, 240 k-points, 168 bands, 100 eV screening cutoff): 4.9 min on 4 vCPUs (Intel Xeon)", "time_is_shared_with": ["r²SCAN+rVV10 with independent particles and G₀W₀'s gap, at 589 nm", "r²SCAN+rVV10 with independent particles and G₀W₀'s gap, at long wavelengths"]}, {"method": "r²SCAN+rVV10 with independent particles and G₀W₀'s gap, at 589 nm", "program": "our DFT code", "structure_from": "r²SCAN+rVV10", "calculation": "an absorption spectrum", "qualified_as": {"refractive index": "a mean over directions", "birefringence": "in size"}, "notes": ["A shift to G₀W₀'s gap, with no excitons to draw the absorption back down, tends to make the index and its dispersion too low, most where the gap is wide."], "values": {"refractive index": 3.14, "birefringence": 0.495}, "vCPU_hours": 0.74, "longest_run": "Our DFT code, G₀W₀@r²SCAN quasiparticle energies with their ground state (3 atoms, 240 k-points, 168 bands, 100 eV screening cutoff): 4.9 min on 4 vCPUs (Intel Xeon)", "time_is_shared_with": ["r²SCAN+rVV10 with independent particles and G₀W₀'s gap", "r²SCAN+rVV10 with independent particles and G₀W₀'s gap, at long wavelengths"]}, {"method": "r²SCAN+rVV10 with independent particles and G₀W₀'s gap, at long wavelengths", "program": "our DFT code", "structure_from": "r²SCAN+rVV10", "calculation": "an absorption spectrum", "qualified_as": {"refractive index": "a mean over directions", "birefringence": "in size"}, "notes": ["A shift to G₀W₀'s gap, with no excitons to draw the absorption back down, tends to make the index and its dispersion too low, most where the gap is wide."], "values": {"refractive index": 2.79, "birefringence": 0.371}, "vCPU_hours": 0.74, "longest_run": "Our DFT code, G₀W₀@r²SCAN quasiparticle energies with their ground state (3 atoms, 240 k-points, 168 bands, 100 eV screening cutoff): 4.9 min on 4 vCPUs (Intel Xeon)", "time_is_shared_with": ["r²SCAN+rVV10 with independent particles and G₀W₀'s gap", "r²SCAN+rVV10 with independent particles and G₀W₀'s gap, at 589 nm"]}]}, "notes_on_the_results": {"notes_on_several_methods": [{"methods": ["LDA", "BLYP", "PBE", "PBEsol in our DFT code, on the structure from PBEsol", "revPBE", "RPBE", "PBE+D3", "revPBE+D3", "r²SCAN in our DFT code, on the structure from r²SCAN", "r²SCAN+D3"], "note": "The k-mesh may be coarse for the vibrations. It wasn't refined further, since a small error in their forces would change the static permittivity by under 4%."}, {"methods": ["BLYP", "revPBE", "RPBE", "B3LYP"], "note": "Its relaxation moved far from the starting structure, so its bonding may differ from the real crystal's."}, {"methods": ["BLYP", "revPBE", "RPBE", "B3LYP"], "note": "Its layers, chains or molecules are all but unbound in this functional, so its volume probably depends on where the relaxation stopped."}]}}